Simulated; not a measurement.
{"material": "amorphous In₅₁Sn₂₄Si₁₄Ga₁₁ oxide", "family": "amorphous oxide semiconductors", "design": {"base": "In", "second": "Ga", "second_percent": 11, "third": "Sn", "third_percent": 24, "fourth": "Si", "fourth_percent": 14}, "nominal_atomic_percent": {"Ga": 4.09, "In": 18.96, "O": 62.83, "Si": 5.2, "Sn": 8.92}, "method": "The learned potential PET-MAD-S 1.6 cooled 6 melts of about 99 atoms (starting temperature 3300 to 4000 K) at 73 to 89 K/ps, with its pressure corrected to DFT's, to 45% of their starting temperature, and then to 300 K in a few ps. r²SCAN+rVV10 then relaxed each glass's atoms and volume at 0 K. Springs kept the hot anions from pairing. So fast a quench leaves more disorder than a real glass has, and the composition may really crystallise or unmix. VASP then calculated the cells in r²SCAN+rVV10 at one k-point, without spin. A cell counts as relaxed if no force is over 0.15 eV/Å. A learned potential proposes how the ions follow a strain or a field, and directions in which it slides are pinned. That can leave one cell's modulus a fifth too high. The moduli are Voigt's averages, an upper bound. Neighbours are counted within 1.32 times the cation's usual distance to its three nearest anions, and their means are over the cations. The mean bond length averages each kind of bond's median. The formation energy is from the elements' crystals and molecules, whose runs had their own cutoff and k-meshes, with no correction. The electrons' responses are plain r²SCAN's. ε∞ is from our DFT code, by perturbation theory on a 3×3×3 mesh, with the cells as VASP had relaxed them. The ions' part of κ is VASP's, with Born charges from a finite field at one k-point. The spectrum is VASP's, of independent electrons on a 3×3×3 mesh, with the empty bands raised by HSE06's shift. Tauc's line is fitted where α is 30,000 to 200,000 per cm, and no gap is given where it ends well below the cells' lowest transitions. The index is at 633 nm, from our DFT code's ε∞, with that spectrum's dispersion.", "check_against_measurements": {"summary": "Against measurements on dense films and bulk glasses of oxides and oxynitrides, this method's mean error, and its root-mean-square error in a change, were: density 1% low and 5% (45 cases); Young's modulus 18% low and 21% (29 cases); index 1% high and 3% (34 cases); dielectric constant κ 3% low and 37% (76 cases); Tauc gap 13% low and 23% (31 cases, and 1 with no value). Over amorphous materials of all sorts, they were 1% high and 2% for 50 bond lengths, and 1% high and 13% for 53 coordination numbers. No formation energy or thermal conductivity was compared. Those cases had ε∞ from VASP's finite field at one k-point, so the index and κ with our DFT code's ε∞ haven't been compared with measurements.", "properties": {"density": {"bar": "met", "least_change_taken_as_resolved": "12%"}, "Young's modulus": {"bar": "missed, with an error in a change of 21% (23% among films), against a bar of 11% and 64% for predicting no change", "least_change_taken_as_resolved": "26%"}, "refractive index": {"bar": "missed, with an error in a change of 4.1% among films, against a bar of 3.5% and 19% for predicting no change", "least_change_taken_as_resolved": "7%"}, "dielectric constant κ": {"bar": "missed, with an error in a change of 37% (45% among films), against a bar of 15% and 90% for predicting no change", "least_change_taken_as_resolved": "57%"}, "mean bond length": {"bar": "missed, with an error in a change of 2.7% among films, against a bar of 2% and 22% for predicting no change", "least_change_taken_as_resolved": "4%"}, "mean coordination number": {"bar": "missed, with an error in a change of 13% (15% among films), against a bar of 10% and 69% for predicting no change", "least_change_taken_as_resolved": "17%"}}}, "density_g_per_cm3": {"mean": 6.1, "standard_error": 0.066, "cells": 6}, "youngs_modulus_gpa": {"mean": 104.763, "standard_error": 3.78, "cells": 6}, "refractive_index": {"mean": 2.041, "standard_error": 0.013, "cells": 4}, "static_dielectric_constant": {"mean": 14.281, "standard_error": 0.645, "cells": 4}, "mean_coordination": {"mean": 5.455, "standard_error": 0.046, "cells": 6}, "mean_bond_length_angstrom": {"mean": 2.058, "standard_error": 0.006, "cells": 6}, "formation_energy_ev_per_atom": {"mean": -1.986, "standard_error": 0.006, "cells": 6}, "reuss_lower_bound_on_youngs_modulus_gpa": 92.972, "neighbours": {"Ga": {"O": {"number": 4.583, "median_distance_angstrom": 1.893}}, "In": {"O": {"number": 5.866, "median_distance_angstrom": 2.166}}, "O": {"Ga": {"number": 0.296, "median_distance_angstrom": 1.893}, "In": {"number": 1.766, "median_distance_angstrom": 2.166}, "Si": {"number": 0.336, "median_distance_angstrom": 1.634}, "Sn": {"number": 0.828, "median_distance_angstrom": 2.058}}, "Si": {"O": {"number": 4.032, "median_distance_angstrom": 1.634}}, "Sn": {"O": {"number": 5.811, "median_distance_angstrom": 2.058}}}, "notes_on_the_results": {"remarks": ["HSE06's highest filled and lowest empty levels at Γ, which may be a defect's, lie 2.69, 2.53, 2.70, 2.43 eV apart in the cells. It puts the six levels on each side of the gap 1.12 eV further apart, on average, than r²SCAN does.", "No Tauc gap is given, since the fitted line ends below the cells' lowest transitions.", "The cells' own indices are 2.016, 2.044, 2.027, 2.075, and those cells' mean density is 6.170 g/cm³."]}, "run_times": ["r²SCAN response to a field in our DFT code, 4 runs (97 to 102 atoms): 28 to 33 s each on one H100."]}